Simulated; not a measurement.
{"formula": "CoAl4B2O10", "space_group": "P2_1/c", "property": "surface energy and band edges", "of": {"face": "(1 0 -1)", "terminations": ["Co, with BO2 at 0.38 Å beneath it as cut", "BO2, with AlO at 0.44 Å beneath it as cut"]}, "method": {"name": "r²SCAN+U (U = 2.3 eV on Co) on a slab", "program": "dft"}, "notes": ["The cut breaks 13.8 Al–O (1.83 to 2.04 Å), 6.9 Co–O (2.01 to 2.12 Å) and 4.6 B–O (1.48 Å) bonds per nm², for the two new faces together.", "The slab's two sides differ, so its energy and stress are their means, and any pair of numbers is in the order of the terminations.", "With a U, the d or f electrons at a face may have several states, and no other was sought.", "The slab is bare and stoichiometric. A learned potential (PET-OMat) chose its cut.", "The remaining notes are on the crystal's structure and ground state.", "The measured crystal that matches it was made under high pressure, and may be only metastable at normal pressure.", "In our tests on oxides, the gap in r²SCAN with a U missed measured ones by 0.5 eV on average, and was about as often too wide as too narrow.", "r²SCAN+U can choose the wrong magnetic order, or give one to a crystal that really has none."], "caution": "Some of these results are doubtful; see the notes after them.", "structure": {"cell": {"a": 7.196, "b": 4.361, "c": 9.524, "beta": 108.32}, "sites": [["Co", "2a", 0, 0, 0], ["Al", "4e", 0.2036, 0.0206, 0.3319], ["Al", "4e", 0.425, 0.0048, 0.1087], ["B", "4e", 0.2093, 0.5706, 0.1492], ["O", "4e", 0.0412, 0.7078, 0.1852], ["O", "4e", 0.2127, 0.6985, 0.0046], ["O", "4e", 0.2192, 0.241, 0.156], ["O", "4e", 0.3799, 0.7424, 0.2575], ["O", "4e", 0.3869, 0.215, 0.9386]], "relaxed_in": "r²SCAN+U (U = 2.3 eV on Co)", "starting_structure": "a measured one from the Crystallography Open Database", "slab": {"atoms": 102, "thickness_A": 19.6, "surface_cell": {"a": 4.36, "b": 9.97, "gamma": 90.0}}}, "values": {"mean_surface_energy_J_per_m2": null, "ionisation_energy_eV": null, "electron_affinity_eV": null}, "ground_state": {"method": "r²SCAN+U", "program": "dft", "energy_above_hull_meV_per_atom": 14, "magnetic_order": "ferromagnetic", "kind_of_order_is_decided_in_this_method": false}, "notes_on_the_results": {"notes": ["As cut, the slab has an electric field inside, from a polar cut or from charge that passes between its sides, and it wasn't relaxed. Another termination of this face needn't have one. Such a field tilts a slab's levels, and makes its energy depend on its thickness. So its figures are unreliable, and none is given as a value.", "The remaining notes are on the crystal's structure and ground state.", "The magnetic order is undecided, since the lowest states are too close to rank with confidence.", "The gap depends on the order: in r²SCAN+U and on the same k-points, another state, with opposed spins and no net moment, has a gap that is 0.09 eV wider."], "on_the_method": {"known_error": "None applies, since it gives no value."}}, "run_times": {"this_property": ["The learned potential PET-OMat, first guess at the structure, which DFT may not use (34 atoms): 12 s on 4 vCPUs (Intel Xeon).", "The learned potential PET-OMat, screening and relaxations of candidate slabs, 4 runs: from 91 s (at most 96 atoms, 1 face) to 22 min (at most 200 atoms, 11 faces) on 16 vCPUs (AMD EPYC), summing to 29 min.", "r²SCAN+U relaxation in a fixed cell, 8 runs (spin-polarised): from 61 s (34 atoms, 45 k-points, 5 steps) to 3.9 min (68 atoms, 8 k-points, cell with vacuum, 9 steps) on 16 vCPUs (AMD EPYC), summing to 16 min.", "r²SCAN+U single point, 13 runs (spin-polarised): from 10 s (34 atoms, 45 k-points) to 12 min (102 atoms, 78 k-points, cell with vacuum) on 16 vCPUs (AMD EPYC), summing to 25 min.", "r²SCAN+U single point with band energies, 3 runs (spin-polarised): from 13 s (34 atoms, 45 k-points, bands at 1 k-point) to 4.3 min (102 atoms, 15 k-points, bands at 35 k-points, cell with vacuum) on 16 vCPUs (AMD EPYC), summing to 8.0 min.", "r²SCAN+U single point with band energies (34 atoms, 18 k-points, bands at 1 k-point, spin-polarised): 16 s on 4 vCPUs (AMD EPYC).", "HSE06 single point with band energies (34 atoms, 18 k-points, bands at 4 k-points, spin-polarised): 52 s on 16 vCPUs (AMD EPYC).", "HSE06 single point, 2 runs (68 atoms, 6 k-points, spin-polarised, cell with vacuum): 57 to 90 min each on 16 vCPUs (AMD EPYC).", "Together these used 60 vCPU-hours.", "These runs were for 4 cuts of its faces together."]}}